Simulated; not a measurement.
{"material": "amorphous Hf₅₂Al₃₅Ti₁₃ oxide", "nominal_atomic_percent": {"Al": 12.39, "Hf": 18.41, "O": 64.6, "Ti": 4.6}, "how_its_cells_were_made": "The learned potential PET-MAD-S 1.6 cooled 6 melts of about 98 atoms (starting temperature 3900 to 4400 K) at 86 to 96 K/ps, with its pressure corrected to DFT's, to 45% of their starting temperature, and then to 300 K in a few ps. VASP, in r²SCAN+rVV10 without spin, then relaxed each glass's atoms and volume at 0 K. Springs kept the hot anions from pairing. So fast a quench leaves more disorder than a real glass has, and the composition may really crystallise or unmix.", "cell": "Number 1 of 6. One cell's values scatter about the glass's.", "atoms_in_the_cell": {"Al": 12, "Hf": 18, "O": 64, "Ti": 5}, "structure": {"method": "A learned potential's quench, last relaxed in r²SCAN+rVV10 by our DFT code.", "cubic_cell_side_angstrom": 10.414, "positions_angstrom": {"Al": [[9.19, 1.55, 4.84], [0.69, 0.6, 6.34], [9.59, 3.43, 0.29], [4.78, 8.33, 2.43], [3.85, 1.82, 6.06], [8.36, 7.07, 6.97], [7.4, 2.32, 8.7], [5.93, 5.89, 2.88], [10.27, 0.67, 1.77], [8.37, 5.32, 1.8], [7.15, 8.29, 4.66], [2.22, 6.91, 3.56]], "Hf": [[3.79, 3.88, 3.55], [3.15, 5.85, 0.42], [10.0, 5.12, 8.62], [6.95, 7.01, 9.96], [7.39, 9.84, 1.65], [6.0, 0.95, 4.47], [5.09, 4.18, 8.56], [0.1, 7.52, 0.9], [4.73, 6.73, 6.08], [2.1, 2.92, 8.32], [9.16, 9.84, 9.12], [6.25, 9.68, 7.29], [2.06, 10.05, 8.83], [2.07, 2.63, 0.95], [9.45, 5.99, 4.38], [6.77, 4.13, 5.6], [10.02, 9.17, 4.14], [3.28, 0.22, 2.73]], "O": [[6.0, 8.56, 0.9], [8.8, 7.77, 5.24], [0.78, 3.64, 9.76], [3.74, 9.47, 1.15], [4.5, 8.81, 6.43], [6.92, 6.14, 1.34], [0.19, 2.2, 5.67], [2.26, 1.45, 9.75], [3.16, 8.64, 3.42], [1.94, 8.84, 7.18], [1.63, 0.78, 1.85], [5.09, 5.83, 9.83], [1.4, 10.05, 4.9], [2.97, 7.26, 5.22], [0.09, 2.49, 1.43], [7.44, 0.57, 8.61], [10.41, 6.71, 7.38], [1.8, 6.88, 1.74], [9.49, 0.0, 5.72], [0.57, 8.98, 9.8], [0.97, 4.2, 7.15], [8.49, 8.32, 0.17], [3.79, 2.13, 2.21], [8.13, 6.13, 8.58], [4.33, 6.59, 2.01], [2.33, 5.14, 4.2], [5.11, 2.79, 4.84], [8.3, 8.7, 7.78], [6.95, 9.89, 5.37], [8.84, 3.22, 9.09], [5.51, 4.15, 2.3], [8.05, 8.96, 3.21], [8.41, 5.33, 6.11], [6.68, 3.19, 7.41], [0.62, 7.35, 4.23], [7.64, 2.32, 4.92], [9.5, 5.32, 0.3], [9.51, 0.76, 3.33], [10.3, 4.23, 4.16], [3.0, 7.97, 9.49], [5.39, 0.95, 6.57], [3.25, 6.15, 7.51], [5.12, 5.29, 4.53], [3.83, 3.17, 7.31], [5.86, 7.54, 3.7], [6.63, 7.52, 6.27], [7.61, 5.23, 3.6], [5.88, 8.27, 8.8], [2.71, 4.39, 1.74], [5.68, 5.27, 7.01], [9.44, 6.57, 2.43], [0.07, 9.17, 2.09], [6.12, 2.84, 9.92], [0.22, 0.45, 8.11], [5.47, 9.99, 2.95], [2.63, 2.72, 4.83], [8.11, 3.59, 1.38], [8.9, 0.45, 0.57], [4.19, 10.27, 8.89], [1.24, 6.22, 9.59], [3.29, 3.97, 9.68], [3.87, 0.43, 4.72], [6.8, 1.39, 2.25], [2.35, 1.13, 7.06]], "Ti": [[4.5, 8.92, 9.94], [1.83, 7.1, 7.97], [2.99, 9.1, 5.41], [6.42, 2.9, 1.37], [1.2, 3.81, 5.28]]}}, "density": {"method": "The volume that VASP's r²SCAN+rVV10 gave after the learned potential's quench.", "known_error": "It was 4% from the measured density (root mean square) in 45 oxide glasses and dense films.", "g_per_cm3": 7.06}, "thermal_conductivity": {"method": "Calculated by the harmonic theory of Allen and Feldman, in r²SCAN+rVV10 without spin, by our plane-wave PAW DFT code. That relaxed the cell's atoms again at its volume, to 0.003 eV/Å, and found its force constants by perturbation theory, at 500 eV and Γ. They were interpolated to 4×4×4 wavevectors, with the long-ranged forces of the Born charges. A mode's diffusivity sums its couplings to the others by the heat flux, and we gave that sum's delta function a Gaussian's standard deviation of 1.3 meV, which is four spacings of the lower half of the modes. The modes have Bose–Einstein statistics, and the structure is frozen at every temperature. Anharmonicity, the long free paths of sound waves, any electrons' heat and a film's interfaces are left out.", "known_error": "It usually reads low, and it failed its check on films. For about 55 bulk oxide glasses at room temperature, it gave a median 0.8 of the measured value, and 0.65 to 1.1 for eight in ten. About a quarter of those were measured as diffusivities, which we multiplied by our own heat capacities. For 19 oxide and nitride films the median was 0.8 too, but that range was 0.5 to 1.6, and it predicted the changes between one laboratory's films no better than assuming none. In–Zn and In–Ga–Zn oxides read 0.45 to 0.75, and no oxide of Hf or Zr could be checked. Other temperatures are nearly unchecked, and the cold values can be much lower still, as Si₃N₄'s was at 100 K.", "at_300_k_w_per_m_k": 0.914, "along_x_y_and_z_at_300_k_w_per_m_k": [0.883, 0.943, 0.916], "by_temperature_w_per_m_k": {"100 K": 0.376, "150 K": 0.563, "200 K": 0.714, "250 K": 0.829, "300 K": 0.914, "400 K": 1.02, "500 K": 1.09, "600 K": 1.12}}, "dielectric_response": {"method": "Perturbation theory in r²SCAN+rVV10 by our DFT code, on a shifted 2×2×2 mesh, with the ions' part from the harmonic modes at Γ. One soft mode can dominate that part in a cell.", "known_error": "These weren't themselves checked against measurements. In 356 oxide cells both constants were a median 2% above those of a method in VASP, whose static constant erred by about 25% against measured oxides. That one was 1.6 to 1.8 times too high for five of nine films with much La or Zr, and only 0.4 to 0.6 of the four highest measured constants, those of Nb₂O₅, SrTa₂O₆, LaLuO₃ and a bismuth borate.", "electronic_dielectric_constant": 4.1, "static_dielectric_constant": 16.7, "mean_born_charges_e": {"Al": 3.12, "Hf": 4.9, "O": -2.31, "Ti": 4.38}}, "run_times": ["r²SCAN+rVV10 relaxation, perturbation theory with a field and Allen–Feldman sums in our DFT code (99 atoms): 595 s on 16 vCPUs (AMD EPYC)."]}